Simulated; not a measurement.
{"formula": "Sr2YAg", "space_group": "P4mm", "property": "Bader charges", "method": {"name": "r²SCAN, with Bader's analysis of the density", "program": "our DFT code", "known_error": "In our tests on over 100 crystals, our DFT code's and VASP's mean charges of an element differed by 0.01 e in the median, and by about 0.3 e at most, in perchlorates, where our DFT code's match a calculation with all the electrons."}, "notes": ["Sites are numbered by element in the order of the structure's list, and are given only where an element's atoms differ by 0.05 e or more.", "A Bader charge is not an oxidation state: in a salt it's usually smaller, and in an alloy it also counts how the atoms share the space.", "Our own script averages the atoms' charges, and gives any maximum of the density on a bond between two like atoms of a non-metal or metalloid to those atoms.", "Electrons between the atoms, as in an electride, count as an atom's unless the density has a maximum there.", "The remaining notes are on the crystal's structure and ground state.", "r²SCAN can give a metal moments that are too large, or that the real one lacks, and can choose the wrong order."], "caution": "The crystal's structure or ground state is in some doubt; see the notes after the results.", "structure": {"cell": {"a": 3.843, "c": 10.119}, "sites": [["Sr", "1a", 0, 0, 0], ["Sr", "1b", 0.5, 0.5, 0.3499], ["Y", "1a", 0, 0, 0.6448], ["Ag", "1b", 0.5, 0.5, 0.7836]], "relaxed_in": "r²SCAN", "starting_structure": "a calculated one from the Alexandria database"}, "values": {"mean_charges_e": {"Sr": 0.75, "Y": 0.53, "Ag": -2.04}, "charges_of_unlike_sites_e": {"Sr1": 0.88, "Sr2": 0.63}, "mean_basin_volumes_Å3": {"Sr": 35.0, "Y": 36.6, "Ag": 42.9}}, "ground_state": {"method": "r²SCAN", "program": "our DFT code", "energy_above_hull_meV_per_atom": 90, "magnetic_order": "ferromagnetic", "kind_of_order_is_decided_in_this_method": false}, "notes_on_the_results": {"notes": ["The remaining notes are on the crystal's structure and ground state.", "The magnetic order is undecided, since a rougher run with opposed spins, which are slight within the atomic spheres, ended near or below parallel spins and wasn't followed up."]}, "run_times": {"this_property": ["Our DFT code, r²SCAN single point with Bader charges, 2 runs (4 atoms, 1,440 k-points, spin-polarised): 1.9 to 2.9 min each on 4 vCPUs (AMD EPYC)."]}}